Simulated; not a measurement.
{"formula": "SrCuSeF", "space_group": "P4/nmm", "property": "point defect", "of": {"defect": "F vacancy"}, "method": {"name": "r²SCAN supercell at one k-point, searched from several starting structures in PBEsol, corrected for its size, and set against HSE06's band edges", "program": "VASP 6.6.1, with our DFT code for the band edges and the permittivity, and pydefect 0.10.1 for the correction", "known_error": "Seven anion vacancies' levels were 0.6 eV from measured ones on average; formation energies were 0.5 eV off for Schottky and Frenkel pairs, nearly all in halides, and a like calculation of neutral oxygen vacancies was 0.8 eV off."}, "notes": ["Charges from +1 to −1 were calculated, in a supercell of 64 atoms whose images lie 11.5 Å apart. There, at one mean-value k-point, away from Γ, VASP relaxed six defect structures with PBEsol, and then, with r²SCAN, the best at each charge that the defect held. A relaxation stops, often at its first step in the second functional, once it is predicted to gain under 4 meV more in the first or 8 meV in the second, and that gain is counted. One that runs out of steps may have up to 50 meV left. The size correction (after Kumagai and Oba) uses a static permittivity of 11.5 to 12.7 by axis.", "F₂ is taken as no richer than at 1000 K and 1 bar, and all else is at 0 K.", "The remaining notes are on the crystal's structure and ground state.", "r²SCAN puts Cu's and Ag's filled d levels too high, so such a compound's gap is typically 0.6 to 1.1 eV too narrow, and can close."], "caution": "Some of these results are doubtful; see the notes after them.", "values": {"host_band_gap_eV": 2.49, "stable_charges": [1, 0], "transition_levels": [{"charges": "+1/0", "above_valence_band_eV": 1.67, "below_conduction_band_eV": 0.81}], "formation_energy_with_fermi_level_at_valence_band_top_eV": {"+1": 0.81, "0": 2.48, "-1": 5.47}, "formation_energy_with_fermi_level_in_mid_gap_eV": 2.05, "growth_for_these_energies": {"favours_the_defect": "most", "chemical_potentials_from_elements_at_0_K_eV": {"F": -4.28}, "in_equilibrium_with": ["elemental Cu", "solid SrSe from the Materials Project"]}, "opposite_growth": {"chemical_potentials_from_elements_at_0_K_eV": {"F": -4.1}, "in_equilibrium_with": ["solid SrF₂ from the Materials Project", "solid CuSe from our own calculations"], "adds_to_formation_energy_eV": 0.18}, "unpaired_electrons": {"+1": 0, "0": 1}, "capture_of_a_carrier": {"charge_before": 0, "captures": "hole", "zero_phonon_line_eV": 1.67, "relaxation_energy_eV": 0.64, "mean_phonon_energy_meV": 22, "huang_rhys_factor": 29.3, "classical_barrier_to_nonradiative_capture_eV": 0.41, "emission_peak_if_radiative_eV": 1.03, "emission_width_at_300_K_eV": 0.44}}, "structure": {"origin_choice": 2, "cell": {"a": 4.05, "c": 8.846}, "sites": [["Sr", "2c", 0.25, 0.25, 0.3392], ["Cu", "2a", 0.75, 0.25, 0], ["Se", "2c", 0.25, 0.25, 0.8318], ["F", "2b", 0.75, 0.25, 0.5]], "relaxed_in": "r²SCAN", "starting_structure": "a calculated one from the Materials Project"}, "ground_state": {"method": "r²SCAN", "program": "our DFT code", "energy_above_hull_meV_per_atom": 0, "magnetic_order": "none"}, "notes_on_the_results": {"notes": ["Aligned by the mean electrostatic potential, HSE06's valence-band top lies 0.64 eV below r²SCAN's, and its conduction-band bottom 0.09 eV above r²SCAN's, whose gap is 1.76 eV with the supercell's settings. Unless it is said below, a deep level stays put while those edges move, so its depth changes by that edge's shift.", "At a charge of +1, its 4 nearest Sr (at first 2.47 Å away) move about 0.15 Å outwards, and its 4 nearest F (at first 2.86 Å away) move about 0.15 Å inwards. At a charge of 0, with one unpaired electron and 64% of the atoms' spin on four Sr, its 4 nearest Sr (at first 2.47 Å away) move about 0.05 Å outwards, and its 4 nearest F (at first 2.86 Å away) move by under 0.05 Å on average.", "At a charge of 0 the defect can capture a hole from the valence-band top, which frees 1.67 eV. The atoms then move, by 3.3 amu^½ Å in mass-weighted distance, and give 0.64 eV to phonons, so the emission peaks at 1.03 eV. Of that relaxation, 0.20 eV is the correction for the cell's size, mostly for the ions' polarisation beyond it. The motion and its forces are only those within the cell. By the forces that set off that motion, the phonons' mean energy is 22 meV, and so the Huang–Rhys factor is 29. That makes the band 0.28 eV wide at half its height in the cold, and 0.44 eV at 300 K. The two states' parabolas cross 0.41 eV up, which is the classical barrier to capture without light. Any error in HSE06's gap passes into these energies. Stiff modes rule the phonons' mean energy, so the Huang–Rhys factor is a lower bound. In our tests in GaN, this method's emission peaks were 0.15 to 0.9 eV too low.", "At a charge of −1, where it isn't stable, the last carriers may be the band's own, which only so small a cell holds near the defect. HSE06 often makes so wide a gap too narrow, by a few tenths of an eV or, in the widest, by over 2 eV, so levels may lie further from one edge or both than is given, and one just inside the true gap may be missed. The edges' error also passes into the formation energies of charged states, and of those with a shallow or localised carrier."]}, "run_times": {"this_property": ["Our DFT code, r²SCAN single point (8 atoms, 64 k-points): 6 s on 4 vCPUs (AMD EPYC).", "Our DFT code, HSE06 single point (8 atoms, 64 k-points): 15 s on 16 vCPUs (AMD EPYC).", "Our DFT code, r²SCAN single point with band energies (8 atoms, 128 k-points, bands at 4 k-points): 8 s on 4 vCPUs (AMD EPYC).", "Our DFT code, r²SCAN DFPT Γ-point phonons, permittivity and Born charges with their ground state (8 atoms, 100 k-points, further k-points of its own for the field's response): 36 s on 16 vCPUs (AMD EPYC).", "pydefect, finite-size charge corrections, 7 runs: 2 to 4 s each on 4 vCPUs, summing to 20 s.", "Its runs, timed or not, include those on the perfect crystal, and any on an element, but not those behind its hull of competing phases."]}}